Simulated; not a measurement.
{"formula": "YAl2", "space_group": "Fd-3m", "property": "a first look at the mean thermal expansion and, from orthorhombic up, each axis's", "method": {"name": "quasi-harmonic phonons in a learned potential, starting from the crystal as relaxed in r²SCAN", "program": "the learned potential PET-OMat", "settings": {"potential": "PET-OMat"}, "run_in": "PET-OMat", "by_quantity": ["bulk modulus: PET-OMat, Reuss's bound at 300 K, on a structure that the potential relaxed and DFT didn't", "Grüneisen parameter, linear thermal expansion: PET-OMat, quasi-harmonic to first order, on a structure that the potential relaxed and DFT didn't, at 300 K", "heat capacity: PET-OMat, quasi-harmonic to first order, at constant pressure, on a structure that the potential relaxed and DFT didn't, at 300 K", "mean linear thermal expansion: PET-OMat, quasi-harmonic to first order, on a structure that the potential relaxed and DFT didn't"], "in_general": "The potential, not DFT, relaxes the crystal, whose phonons are calculated with it pulled and pushed. Grüneisen's relation gives the expansion, at the volume of 0 K. A potential's phonons can change erratically with strain. Which axis expands most is often wrong. The potential gives the forces and stresses. Our own scripts relax the crystal and take its compliance and force constants by finite differences, phonopy interpolates those, and the scripts sum over the modes.", "caveats": ["This first-order formula was chosen here over the full quasi-harmonic one because it matched measured expansions better, and this crystal may have been among those compared."]}, "notes": ["Thermal expansion, quasi-harmonic to first order, in the learned potential PET-OMat, which learned PBE. The potential itself relaxed the crystal, to 20.35 Å³ per atom, and every value here is for that structure, which DFT didn't relax. The phonons are on a dense mesh, with the crystal pulled and pushed a little. It leaves out electrons, spins, defects, melting and other changes of phase, and any anharmonicity beyond the modes' shift with strain."], "values": {"mean_linear_thermal_expansion_at_300_K_by_a_learned_potential_in_10⁻⁶/K": 12.7, "mean_linear_thermal_expansion_from_300_to_1000_K_by_a_learned_potential_in_10⁻⁶/K": 13.5, "mean_Grüneisen_parameter_at_300_K_by_a_learned_potential": 1.51, "thermal_pressure_coefficient_at_300_K_by_a_learned_potential_in_MPa/K": 2.81, "Reuss_bulk_modulus_at_300_K_by_a_learned_potential_in_GPa": "71.7 (and 75.4 at 0 K without vibrations)", "heat_capacity_at_constant_pressure_at_300_K_by_a_learned_potential_in_J/(K·mol_of_atoms)": 23.4, "thermal_expansion_along_a_at_300_K_by_a_learned_potential_in_10⁻⁶/K": 12.7, "thermal_expansion_along_b_at_300_K_by_a_learned_potential_in_10⁻⁶/K": 12.7, "thermal_expansion_along_c_at_300_K_by_a_learned_potential_in_10⁻⁶/K": 12.7}, "structure": {"origin_choice": 2, "cell": {"a": 7.855}, "sites": [["Y", "8a", 0.125, 0.125, 0.125], ["Al", "16d", 0.5, 0.5, 0.5]], "relaxed_in": "r²SCAN", "starting_structure": "a calculated one from the Materials Project"}, "notes_on_the_results": {"notes": ["At 300 K the mean linear coefficient is 12.7 × 10⁻⁶/K. The mean coefficient is 7.3 at 100 K, 11.5 at 200 K, 13.2 at 400 K, 13.4 at 500 K, 13.6 at 700 K, 13.7 at 1000 K and 13.8 at 1300 K, and averages 13.5 from 300 to 1000 K. The modes and the stiffness are kept as at 0 K, so a real crystal's coefficient usually rises further when hot.", "At 300 K the coefficient is the mean Grüneisen parameter, 1.51, times the heat capacity, 1.86 J/(K cm³), over three times the bulk modulus, 73.7 GPa by Reuss's bound, all at the volume that zero-point motion gives at 0 K. The first two multiply to the thermal pressure coefficient, by which the pressure rises at fixed volume: 2.81 MPa/K.", "The lowest third of the modes, at 123 cm⁻¹ on average and with 87% of their kinetic energy on Y, have a Grüneisen parameter of 1.34, and add 4.0 × 10⁻⁶/K to the mean coefficient. For the middle third (194 cm⁻¹, 89% on Al) those are 1.50 and 4.2, and for the highest (275 cm⁻¹, 98% on Al) 1.71 and 4.5.", "Zero-point motion changes the static crystal's volume by +0.60%, and warming to 300 K by a further +0.75%. That takes the bulk modulus from the static crystal's 75.4 GPa to 71.7. The heat capacity at 300 K is 23.0 J/(K·mol of atoms) at constant volume, and 23.4 at constant pressure."]}, "run_times": {"this_calculation": ["The learned potential PET-OMat, relaxation (6 atoms): 13 s on 4 vCPUs (AMD EPYC).", "The learned potential PET-OMat, relaxation, and quasi-harmonic phonons in supercells (6-atom unit cell): 72 s on 4 vCPUs (AMD EPYC).", "Together these used 5.7 vCPU-minutes."]}}